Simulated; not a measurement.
{"formula": "Er2SiO5", "space_group": "C2/c", "property": "surface energy and band edges", "of": {"face": "(2 0 -1)", "termination": "O, with O at 0.93 Å beneath it as cut"}, "method": {"name": "r²SCAN on a slab, with HSE06 for the band edges that are marked so", "program": "our DFT code", "known_error": "In our tests on ten faces, ionisation energies were on average 0.4 eV off in HSE06 and 0.8 in r²SCAN, and up to 1.1 and 1.7 too low (MgO), and seven faces' affinities 0.3 and 0.4 eV off on average, and up to 0.9 and 1.2; the surface energy is untested."}, "notes": ["The band edges are the crystal's own, and leave out the face's states in the gap.", "The cut isn't flat, but goes round some atoms.", "The cut breaks 13.6 Er–O (2.18 to 2.35 Å) bonds per nm², for the two new faces together.", "The band edges leave out the 4f levels of Er, which may really lie in the gap and set the ionisation energy or the affinity.", "The slab is bare and stoichiometric. A learned potential (PET-OMat) chose its cut and starting positions, from which r²SCAN relaxed it, with its middle held. A reconstruction may have been missed.", "The remaining notes are on the crystal's structure and ground state.", "Er is calculated as trivalent, with its 4f electrons held in the core, so their moment and levels are left out. Its PAW file is pslibrary's, regenerated with an added f projector that was set by agreement with VASP.", "The gap in r²SCAN is usually too narrow, but the 4f levels that are left out, above all Pr's and Tb's, can really lie inside a wide gap, and make the real one narrower still."], "caution": "Some of these results are doubtful; see the notes after them.", "structure": {"cell": {"a": 14.332, "b": 6.659, "c": 10.281, "beta": 122.24}, "sites": [["Er", "8f", 0.0365, 0.244, 0.465], ["Er", "8f", 0.1405, 0.1255, 0.835], ["Si", "8f", 0.1819, 0.4083, 0.3079], ["O", "8f", 0.0182, 0.0968, 0.8983], ["O", "8f", 0.0888, 0.4982, 0.1404], ["O", "8f", 0.1188, 0.2102, 0.3206], ["O", "8f", 0.2012, 0.4318, 0.9396], ["O", "8f", 0.2025, 0.1478, 0.675]], "relaxed_in": "r²SCAN", "starting_structure": "a calculated one from the Materials Project", "slab": {"atoms": 96, "thickness_A": 21.1, "surface_cell": {"a": 6.66, "b": 9.46, "gamma": 69.4}}}, "values": {"surface_energy_J_per_m2": 1.17, "ionisation_energy_eV": 6.81, "electron_affinity_eV": 1.41, "ionisation_energy_hse06_eV": 7.53, "electron_affinity_hse06_eV": 1.08, "gap_at_face_eV": 4.72, "filled_surface_states_above_valence_top_eV": 0.16, "empty_surface_states_below_conduction_bottom_eV": 0.52, "tensile_surface_stress_averaged_over_directions_N_per_m": 1.8, "outer_atoms_move_out_from_slab_middle_A": {"O": -0.42}}, "ground_state": {"method": "r²SCAN", "program": "our DFT code", "energy_above_hull_meV_per_atom": 0, "magnetic_order_without_4f_moments": "none"}, "notes_on_the_results": {"notes": ["Relaxing moves O atoms by up to 1.1 Å, so the values are of a face that has rearranged, and may no longer end as it was cut.", "The surface stress isn't converged with thickness: a thinner slab gives 2.1 N/m."]}, "run_times": {"this_property": ["The learned potential PET-OMat, first guess at the structure, which DFT may not use (32 atoms): 8 s on 4 vCPUs (Intel Xeon).", "The learned potential PET-OMat, screening and relaxations of candidate slabs, 4 runs: from 4.1 min (at most 128 atoms, 1 face) to 13 min (at most 128 atoms, 13 faces) on 16 vCPUs, summing to 28 min.", "Our DFT code, r²SCAN relaxation in a fixed cell, 6 runs (cell with vacuum): from 47 s (128 atoms, 6 k-points, 7 steps) to 2.5 min (96 atoms, 6 k-points, 6 steps) on 16 vCPUs, summing to 8.3 min.", "Our DFT code, r²SCAN single point, 11 runs: from 8 s (96 atoms, 2 k-points, cell with vacuum) to 79 s (64 atoms, 16 k-points, cell with vacuum) on 16 vCPUs, summing to 7.2 min.", "Our DFT code, r²SCAN single point (32 atoms, 36 k-points): 40 s on 4 vCPUs (Intel Xeon).", "Our DFT code, r²SCAN single point with band energies, 3 runs (cell with vacuum): from 99 s (96 atoms, 12 k-points, bands at 20 k-points) to 3.6 min (128 atoms, 8 k-points, bands at 14 k-points) on 16 vCPUs (Intel Xeon), summing to 8.2 min.", "Our DFT code, r²SCAN single point with band energies, 2 runs (32 atoms, bands at 1 k-point): 16 s (16 k-points) and 22 s (24 k-points) on 4 vCPUs (Intel Xeon).", "Our DFT code, HSE06 single point, 3 runs: from 2.0 min (32 atoms, 16 k-points) to 90 min (64 atoms, 4 k-points, cell with vacuum) on 16 vCPUs (Intel Xeon), summing to 2.0 h.", "Our DFT code, HSE06 single point (96 atoms, 2 k-points, cell with vacuum): 8.9 min on 32 vCPUs (AMD EPYC).", "Together these used 51 vCPU-hours.", "These runs were for 3 cuts of its faces together."]}}